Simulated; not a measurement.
{"formula": "Mg2Cr3TiS8", "space_group": "R-3m", "property": "band gap and magnetic moments under pressure", "method": {"name": "r²SCAN, from cells of slightly less and more volume with the shape and atoms relaxed, at 0 K", "program": "dft", "known_error": "In our tests of r²SCAN on nine mostly stiff crystals without moments, the gap's dE/d ln V was on average 1.0 eV from the measured one and its dE/dP 7 meV per GPa, though a soft crystal's error per GPa can be many times that, and those tests say nothing of a magnet's slopes."}, "notes": ["The remaining notes are on the crystal's structure and ground state.", "r²SCAN can choose the wrong magnetic order, or give one to a crystal that really has none."], "caution": "Some of these results are doubtful; see the notes after them.", "values": {"gap_slope_with_pressure_meV_per_GPa": 1.4, "gap_slope_with_log_volume_eV": -0.12, "least_direct_gap_slope_with_log_volume_eV": -0.41, "log_moment_slope_with_log_volume": 0.36, "hydrostatic_bulk_modulus_GPa": 86.6}, "structure": {"cell": {"a": 7.256, "c": 17.653}, "sites": [["Mg", "6c", 0, 0, 0.3759], ["Cr", "9d", 0.5, 0, 0.5], ["Ti", "3a", 0, 0, 0], ["S", "6c", 0, 0, 0.2376], ["S", "18h", 0.1523, 0.8477, 0.0893]], "relaxed_in": "r²SCAN", "starting_structure": "a calculated one from the Materials Project"}, "ground_state": {"method": "r²SCAN", "program": "dft", "energy_above_hull_meV_per_atom": 27, "band_gap_eV": 0.36, "magnetic_order": "ferromagnetic"}, "notes_on_the_results": {"notes": ["With 1% less and more volume (steps of 0.01 in ln V), and the shape and atoms relaxed, in the same magnetic order, the pressure changes by +0.88 and −0.85 GPa, which is a bulk modulus of 86.6 GPa. Each 1% of volume changes a by 0.33% and c by 0.33%.", "The r²SCAN gap changes by 0 meV when squeezed and by −3 meV when stretched, so dE/d ln V is −0.12 eV and dE/dP is 1.4 meV per GPa. The two sides differ, so that slope is rough.", "The least direct gap changes by +4 meV when squeezed and by −4 meV when stretched, so its dE/d ln V is −0.41 eV and its dE/dP is 4.7 meV per GPa.", "The integral of the spin density's size, which is 0.82 μB per atom, changes by −0.36% when squeezed and by +0.36% when stretched, so d ln m/d ln V is 0.36. The net moment doesn't change.", "A slope of under 1 eV in the volume is within the method's error, so even its sign is unsure.", "The remaining notes are on the crystal's structure and ground state.", "Without a U, the gap in r²SCAN of a compound with moments on an open d shell can be several times too narrow."]}, "run_times": {"this_property": ["r²SCAN relaxation in a fixed cell, 5 runs (14 atoms, 5×5×5 k-mesh, spin-polarised): from 7 s (1 step) to 20 s (4 steps) on 16 vCPUs (AMD EPYC), summing to 67 s.", "r²SCAN single point with band energies, 3 runs (14 atoms, 5×5×5 k-mesh, bands at 18 k-points, spin-polarised): 8 to 9 s each on 16 vCPUs (AMD EPYC), summing to 25 s.", "Together these used 25 vCPU-minutes."]}}